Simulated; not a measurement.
{"formula": "CsZn2AsH2", "space_group": "Cmcm", "property": "electric field gradients and quadrupole couplings", "method": {"name": "r²SCAN", "program": "dft", "known_error": "In our tests on 74 crystals, 83 quadrupole couplings of various elements lay typically 10% from the measured ones, and within 25% four times in five, though small ones can be far off."}, "notes": ["The gradients are for atoms at rest. Vzz is the tensor's principal value of largest size. A coupling is the size of eQVzz/h, for the isotope's tabulated quadrupole moment Q (Stone, IAEA, INDC(NDS)-0833, 2021).", "Our tests had no ²H.", "The remaining notes are on the crystal's structure and ground state.", "The gap in r²SCAN is typically 20 to 30% too narrow, by our tests."], "values": {"sites": {"Cs": {"Vzz_1e21_V_per_m2": -1.99, "asymmetry": 0.64, "isotope": "133Cs", "quadrupole_coupling_size_MHz": 0.165, "highest_NQR_line_MHz": 0.034}, "Zn": {"Vzz_1e21_V_per_m2": -2.64, "asymmetry": 0.24, "isotope": "67Zn", "quadrupole_coupling_size_MHz": 7.79, "highest_NQR_line_MHz": 2.31}, "As": {"Vzz_1e21_V_per_m2": 3.69, "asymmetry": 0.03, "Vzz_axis": "along b", "isotope": "75As", "quadrupole_coupling_size_MHz": 27.7, "highest_NQR_line_MHz": 13.9}, "H": {"Vzz_1e21_V_per_m2": -0.48, "asymmetry": 0.31, "isotope": "2H", "quadrupole_coupling_size_MHz": 0.033, "highest_NQR_line_MHz": 0.027}}}, "structure": {"cell": {"a": 7.897, "b": 13.571, "c": 5.034}, "sites": [["Cs", "4c", 0, 0.1804, 0.25], ["Zn", "8e", 0.3317, 0, 0], ["As", "4c", 0, 0.6284, 0.25], ["H", "8g", 0.2013, 0.9517, 0.25]], "relaxed_in": "r²SCAN", "starting_structure": "a calculated one from the Alexandria database"}, "ground_state": {"method": "r²SCAN", "program": "dft", "energy_above_hull_meV_per_atom": 19, "magnetic_order": "none"}, "notes_on_the_results": {"notes": ["By Löwdin's projections, As's p orbital along the axis of Vzz holds 1.44 electrons, and the two across it 1.50 each on average. These counts move charge from anions to cations, so they compare only between sites with like neighbours, and to about 0.03 electron. In our tests an imbalance of under 0.2 electron followed the gradient poorly.", "The remaining notes are on the crystal's structure and ground state.", "The crystal's relaxation began in space group P2_1/m with 12 atoms in the primitive cell, and ended within 0.03 Å of the higher symmetry of space group Cmcm."]}, "run_times": {"this_property": ["r²SCAN single point with electric field gradients (12 atoms, 144 k-points): 22 s on 4 vCPUs (Intel Xeon).", "r²SCAN single point (12 atoms, 144 k-points): 26 s on 4 vCPUs (Intel Xeon).", "Together these used 3.2 vCPU-minutes."]}}